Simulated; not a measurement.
{"formula": "NbS2", "space_group": "R3m", "property": "electric field gradients and quadrupole couplings", "method": {"name": "r²SCAN+rVV10", "program": "dft", "known_error": "In our tests on 74 crystals, none a known magnet or with a U, 83 quadrupole couplings lay typically 10% from the measured ones, but small ones can be far off, and in four salts with nearly degenerate d orbitals Fe's Mössbauer splittings were mostly 1.6 to 3 times too large."}, "notes": ["The gradients are for atoms at rest. Vzz is the tensor's principal value of largest size. A coupling is the size of eQVzz/h, for the isotope's tabulated quadrupole moment Q (Stone, IAEA, INDC(NDS)-0833, 2021). A site's number counts its element's sites in the structure's order.", "The remaining notes are on the crystal's structure and ground state.", "r²SCAN+rVV10 can choose the wrong magnetic order, or give one to a crystal that really has none."], "caution": "The crystal's structure or ground state is in some doubt; see the notes after the results.", "values": {"sites": {"Nb": {"Vzz_1e21_V_per_m2": -7.92, "asymmetry": 0.1, "Vzz_axis": "along c", "isotope": "93Nb", "quadrupole_coupling_size_MHz": 61.3, "highest_NQR_line_MHz": 10.2}, "S1": {"Vzz_1e21_V_per_m2": -3.73, "asymmetry": 0.02, "isotope": "33S", "quadrupole_coupling_size_MHz": 6.26, "highest_NQR_line_MHz": 3.13}, "S2": {"Vzz_1e21_V_per_m2": -3.64, "asymmetry": 0.01, "isotope": "33S", "quadrupole_coupling_size_MHz": 6.1, "highest_NQR_line_MHz": 3.05}}}, "structure": {"cell": {"a": 3.34, "c": 18.384}, "sites": [["Nb", "3a", 0, 0, 0], ["S", "3a", 0, 0, 0.2487], ["S", "3a", 0, 0, 0.4183]], "relaxed_in": "r²SCAN+rVV10", "starting_structure": "a calculated one from the Materials Project"}, "ground_state": {"method": "r²SCAN+rVV10", "program": "dft", "energy_above_hull_meV_per_atom": 0, "magnetic_order": "antiferromagnetic"}, "notes_on_the_results": {"notes": ["By Löwdin's projections, Nb's d orbitals hold 3.99 electrons, and dxy + dx²−y² − (dxz + dyz)/2 − dz² is −0.01, with z along the axis of Vzz. These counts move charge from anions to cations, so they compare only between sites with like neighbours, and to about 0.03 electron. A positive imbalance makes Vzz more positive, but uneven p orbitals, which aren't counted, often outweigh it.", "The gradients are those of the magnetic state, whose order, uneven filling of the orbitals or slight distortion can give a site a gradient or an asymmetry that the structure's symmetry forbids. Where it makes a site's atoms differ, the largest is given. Vzz runs from −7.92 to −7.22 at Nb, from −3.73 to −3.34 at S1 and from −3.64 to −3.36 at S2. An NQR line leaves out the hyperfine field of that order, which would split it.", "The remaining notes are on the crystal's structure and ground state.", "In its magnetic order, a distortion shifts atoms by up to 0.01 Å, which is averaged out in the structure that is given.", "Calculated moments can open a gap as narrow as this crystal's in one that is really a metal, as r²SCAN's do in TaSe₂, though a real gap may also be wider."]}, "run_times": {"this_property": ["r²SCAN+rVV10 single point with electric field gradients (12 atoms, 1,200 k-points, spin-polarised): 85 s on 16 vCPUs (Intel Xeon).", "r²SCAN+rVV10 single point (12 atoms, 1,200 k-points, spin-polarised): 2.2 min on 16 vCPUs (Intel Xeon).", "Together these used 58 vCPU-minutes."]}}